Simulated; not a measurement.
{"formula": "Ag2Au3Sn", "space_group": "Cmmm", "property": "electric field gradients and quadrupole couplings", "method": {"name": "r²SCAN", "program": "dft", "known_error": "These runs use's own PAW data, which differ from the ground state's."}, "notes": ["The gradients are for atoms at rest. Vzz is the tensor's principal value of largest size. A coupling is the size of eQVzz/h, for the isotope's tabulated quadrupole moment Q (Stone, IAEA, INDC(NDS)-0833, 2021). A site's number counts its element's sites in the structure's order.", "Spin–orbit coupling is left out, which can move the gradients at and beside Au and Sn. In our tests it moved some heavy elements' by next to nothing, and Bi's in Bi₂Se₃ by over half."], "caution": "Some of these results are doubtful; see the notes after them.", "values": {"sites": {"Ag": {"Vzz_1e21_V_per_m2": -2.21, "asymmetry": 0.21}, "Au1": {"Vzz_1e21_V_per_m2": -6.58, "asymmetry": 0.85, "Vzz_axis": "along b", "isotope": "197Au", "quadrupole_coupling_size_MHz": 87.0, "highest_NQR_line_MHz": 48.4}, "Au2": {"Vzz_1e21_V_per_m2": 4.55, "asymmetry": 0.96, "Vzz_axis": "along c", "isotope": "197Au", "quadrupole_coupling_size_MHz": 60.2, "highest_NQR_line_MHz": 34.4}, "Sn": {"Vzz_1e21_V_per_m2": -2.77, "asymmetry": 0.29}}}, "structure": {"cell": {"a": 4.291, "b": 12.927, "c": 3.981}, "sites": [["Ag", "4i", 0, 0.3301, 0], ["Au", "2c", 0.5, 0, 0.5], ["Au", "4j", 0, 0.1701, 0.5], ["Sn", "2a", 0, 0, 0]], "relaxed_in": "r²SCAN", "starting_structure": "a calculated one from the Alexandria database"}, "ground_state": {"method": "r²SCAN", "program": "dft", "energy_above_hull_meV_per_atom": 59, "magnetic_order": "none"}, "notes_on_the_results": {"notes": ["At Au1, a coarser mesh of k-points changes the gradient by 10%.", "At Au2, a coarser mesh of k-points changes the gradient by 14%.", "By Löwdin's projections in the DFT code, Au1's d orbitals hold 9.72 electrons, and dxy + dx²−y² − (dxz + dyz)/2 − dz² is −0.06, with z along the axis of Vzz; Au2's d orbitals hold 9.76 electrons, and dxy + dx²−y² − (dxz + dyz)/2 − dz² is +0.01, with z along the axis of Vzz. These counts move charge from anions to cations, so they compare only between sites with like neighbours, and to about 0.03 electron. A positive imbalance makes Vzz more positive, but uneven p orbitals, which aren't counted, often outweigh it.", "The gradient at Au1 and Au2 is less sure than the known error says. Those of linear gold(I) were 11 to 38% too small, and those of square-planar gold(III) up to 1.9 mm/s off, most of all where the measured one is near zero.", "At Ag and Sn, a coarser mesh of k-points may change the gradient by up to a quarter, or by 0.04 × 10²¹ V/m² where it is small.", "Where the asymmetry is near 1, Vzz's sign and axis say little."]}, "run_times": {"this_property": ["r²SCAN single point with electric field gradients (6 atoms, 3,600 k-points): 53 s on 4 vCPUs (Intel Xeon).", "r²SCAN single point with electric field gradients on a coarser k-mesh as a check (6 atoms, 1,664 k-points): 49 s on 4 vCPUs (Intel Xeon).", "r²SCAN single point (6 atoms, 768 k-points): 36 s on 4 vCPUs (Intel Xeon).", "Together these used 9.2 vCPU-minutes."]}}